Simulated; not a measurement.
{"reaction": "AlH2F → AlH + HF", "what": "Reductive elimination of H–F from fluorodihydridoaluminium, in the gas", "about": "Each species is calculated as one uncharged molecule in vacuum, in its lowest form found, whatever its form in a real solid, liquid or vapour. Molecules are chosen to fill series, and some have never been made.", "series": ["Reductive elimination of H–F from MH2F, in the gas", "Reductive elimination of H–X from AlH2X, in the gas"], "method": {"program": "The DFT code, in Gaussian basis sets, with all electrons and scalar relativity (X2C).", "structures": "Shapes, conformers and spins were searched with the learned potential OrbMol-v2. The lowest few of each spin were then relaxed in PBE0-D3(BJ), which also gave the harmonic vibrations. That used x2c-TZVPPall on C and H, and the energies' basis on other atoms.", "energies": "Single points on those structures, each with a search for lower electronic states, in x2c-TZVPPall (quadruple zeta from K on) with added diffuse functions, and with no counterpoise correction. Open shells are unrestricted, and so is a singlet where that lowers it. Each species has the spin that is lowest in ωB97M-V, which is the main method. ωB97M(2) is a double hybrid.", "CCSD(T)": "On restricted Hartree–Fock orbitals, in x2c-TZVPPall, plus MP2's change on going to x2c-QZVPPall with added diffuse functions. Hf to Hg instead have cc-pwCVTZ-PP and cc-pwCVQZ-PP, with core potentials. The valence is correlated, with any shells just under it, and the rest is frozen. It isn't extrapolated to a complete basis.", "thermal_terms": "An ideal gas at 1 bar, of rigid rotors with PBE0-D3(BJ)'s unscaled harmonic vibrations. The entropy of modes under about 100 cm⁻¹ is damped by Grimme's formula. Only one conformer counts, so entropies and free energies of floppy molecules are rough. All the methods share these terms, and the spin–orbit shift.", "charges_and_bond_orders": "Intrinsic charges and spin populations come from the DFT code's own form of intrinsic atomic orbitals, and bond orders are Wiberg–Mayer indices in similar orbitals.", "spin_orbit_coupling": "Only degenerate radicals' first-order lowering is counted, from their PBE0 orbitals, or for a free atom from the DFT code's built-in PBE atom."}, "check_against_measurements": "This reaction counts as unchecked, as the check had too few cases like it. On 16 measured enthalpies of reductive elimination (of H2, CH4, SiH4 or a halogen, mostly from groups 13 and 14), ωB97M-V is off by a mean of 11 kJ/mol (3.7%), and passes the marks that were set beforehand.", "check_of_the_search": "Of 139 random reactions that were searched again, with 2.5 times the effort and other random starts, 0 of 263 species and 2 of 32 saddles came out over 4 kJ/mol lower. The largest fall in a barrier was 41 kJ/mol (13%). The reaction enthalpies moved by a mean of 0.1 kJ/mol (0.04%). That leaves out 1 whose repeat hadn't ended.", "products_less_reactants": {"enthalpy_at_298_K_kJ_per_mol": {"ωB97M-V": 294.7, "PBE0-D3(BJ)": 294.6, "r²SCAN-D4": 321.4, "ωB97M(2)": 296.2, "CCSD(T)": 297.0}, "agreement": "The 5 values agree on its sign. They span 27 kJ/mol, or 9% of ωB97M-V's.", "its_parts_kJ_per_mol": {"ωB97M-V electronic energy": 294.1, "spin–orbit shift": 0.0, "PBE0-D3(BJ) zero-point energy": -5.5, "heating to 298 K": 6.1}, "PBE0-D3(BJ)_entropy_at_298_K_J_per_mol_K": 120, "ωB97M-V_Gibbs_energy_at_1_bar_kJ_per_mol": {"298 K": 259, "500 K": 234, "700 K": 210}, "D3(BJ)_dispersion's_part_of_PBE0's_value_kJ_per_mol": 1.3}, "barrier": {"path": "One step, in the reactant's spin, in which a hydrogen moves from the centre to the ligand, which leaves. No other mechanism was searched, and one may be faster.", "search": "It's the lowest found in 16 tries with the learned potential OrbMol-v2, refined in PBE0-D3(BJ). It was followed downhill to both sides in PBE0-D3(BJ) too.", "check_against_measurements": "This reaction counts as unchecked, as the check had too few cases like it. A check on 9 measured activation energies (of β-hydride elimination from alkyls of B, Al and Ga, and of the decay of SiH4, Si2H6 and GeH4) missed its marks, as only 5 gave a saddle in PBE0. With ωB97M-V added for such saddles, 9 of the same cases give one, and ωB97M-V is off by a mean of 10 kJ/mol (6.3%), and most on Si2H6, whose saddle lies under its products. Its changes between like molecules are 83% off, and too few are clear for a verdict.", "from_the_separate_reactants_to_the_saddle_without_tunnelling": {"enthalpy_at_298_K_kJ_per_mol": {"ωB97M-V": 327.0, "PBE0-D3(BJ)": 315.6, "r²SCAN-D4": 318.6, "ωB97M(2)": 334.9, "CCSD(T)": 337.4}, "agreement": "The 5 values agree on its sign. They span 22 kJ/mol, or 7% of ωB97M-V's.", "its_parts_kJ_per_mol": {"ωB97M-V electronic energy": 336.5, "spin–orbit shift": 0.0, "PBE0-D3(BJ) zero-point energy": -10.0, "heating to 298 K": 0.5}, "PBE0-D3(BJ)_entropy_at_298_K_J_per_mol_K": 10, "ωB97M-V_Gibbs_energy_at_1_bar_kJ_per_mol": {"298 K": 324, "500 K": 322, "700 K": 320}, "D3(BJ)_dispersion's_part_of_PBE0's_value_kJ_per_mol": 0.0}, "saddle_in_PBE0-D3(BJ)": {"imaginary_wavenumber_cm⁻¹": 1276, "breaking": [{"bond": "Al–H", "length_Å": 1.733, "order": 0.62}, {"bond": "Al–F", "length_Å": 1.928, "order": 0.49}], "forming": [{"bond": "F–H", "length_Å": 1.186, "order": 0.32}], "moving_hydrogen's_intrinsic_charge_e": 0.24, "centre's_intrinsic_charge_e": 0.5, "atoms_Å": "Al 0.000 0.000 0.000; H 0.315 -1.473 -0.565; H -0.535 0.942 1.353; F -0.605 -0.145 1.824"}}, "rates": {"method": "Transition-state theory for this one path, with no tunnelling or recrossing. It's capped where the step or its reverse would outrun the collisions of hard spheres 5 Å across. It's the forward rate alone, in the high-pressure limit, so a small molecule at a reactor's pressure can be far slower, and a surface far faster. The rates aren't checked against measurements, and an error of 10 kJ/mol changes one 8-fold at 300 °C. The methods share their entropies, whose error can be tenfold too, and isn't in the spread.", "200 °C": {"log10_of_the_rate_per_s": {"ωB97M-V": -22.6, "PBE0-D3(BJ)": -21.3, "r²SCAN-D4": -21.7, "ωB97M(2)": -23.5, "CCSD(T)": -23.7}, "spread_across_methods_in_powers_of_ten": 2.4, "in_ωB97M-V": {"set_by": "the saddle", "ΔH_kJ_per_mol": 327, "log10_of_the_prefactor_of_exp(−ΔH/RT)_per_s": 13.5}}, "300 °C": {"log10_of_the_rate_per_s": {"ωB97M-V": -16.2, "PBE0-D3(BJ)": -15.2, "r²SCAN-D4": -15.5, "ωB97M(2)": -16.9, "CCSD(T)": -17.2}, "spread_across_methods_in_powers_of_ten": 2.0, "in_ωB97M-V": {"set_by": "the saddle", "ΔH_kJ_per_mol": 327, "log10_of_the_prefactor_of_exp(−ΔH/RT)_per_s": 13.6}}, "400 °C": {"log10_of_the_rate_per_s": {"ωB97M-V": -11.7, "PBE0-D3(BJ)": -10.8, "r²SCAN-D4": -11.1, "ωB97M(2)": -12.3, "CCSD(T)": -12.5}, "spread_across_methods_in_powers_of_ten": 1.7, "in_ωB97M-V": {"set_by": "the saddle", "ΔH_kJ_per_mol": 326, "log10_of_the_prefactor_of_exp(−ΔH/RT)_per_s": 13.6}}}, "species": [{"species": "AlH2F", "name": "fluorodihydridoaluminium", "formula": "H2AlF", "spin": "singlet", "starts_relaxed": {"by the learned potential": 16, "by DFT, until clearly higher": 3}, "in_PBE0-D3(BJ)": {"bonds_to_the_centre": [{"ligand": "H", "count": 2, "distances_Å": {"Al–H": 1.574}, "bond_order": 0.9, "relaxed_force_constant_N_per_m": 221, "ligand's_intrinsic_charge_e": -0.25}, {"ligand": "F", "count": 1, "distances_Å": {"Al–F": 1.651}, "bond_order": 0.66, "relaxed_force_constant_N_per_m": 451, "ligand's_intrinsic_charge_e": -0.61}], "angles_degrees": {"F–Al–H": [117], "H–Al–H": [126]}, "centre's_charge_e": {"intrinsic": 1.11, "Bader": 2.33}, "dipole_moment_D": 1.42, "highest_filled_level_eV": -8.81, "orbital_gap_eV": 7.37, "zero_point_energy_kJ_per_mol": 40.1, "entropy_at_298_K_J_per_mol_K": 241, "strongest_harmonic_infrared_bands_[cm⁻¹,km/mol]": [[548, 113], [623, 262], [762, 57], [838, 222], [1971, 240]], "atoms_Å": "Al 0.000 0.000 0.000; H 0.404 -1.022 -1.126; H -0.039 1.567 -0.140; F -0.423 -0.630 1.466"}}, {"species": "AlH", "name": "aluminium monohydride", "formula": "HAl", "spin": "singlet", "spins_tried": ["singlet", "triplet"], "starts_relaxed": {"by the learned potential": 14, "by DFT, until clearly higher": 2}, "in_PBE0-D3(BJ)": {"bonds_to_the_centre": [{"ligand": "H", "count": 1, "distances_Å": {"Al–H": 1.665}, "bond_order": 0.94, "relaxed_force_constant_N_per_m": 153, "ligand's_intrinsic_charge_e": -0.26}], "centre's_charge_e": {"intrinsic": 0.26, "Bader": 0.78}, "dipole_moment_D": 0.12, "highest_filled_level_eV": -5.83, "orbital_gap_eV": 4.01, "zero_point_energy_kJ_per_mol": 9.8, "entropy_at_298_K_J_per_mol_K": 188, "strongest_harmonic_infrared_bands_[cm⁻¹,km/mol]": [[1635, 704]], "atoms_Å": "Al 0.000 0.000 0.000; H -1.273 0.524 0.938"}}, {"species": "HF", "name": "hydrogen fluoride", "formula": "HF", "smiles": "F", "spin": "singlet"}], "run_times": ["search over shapes, conformers and spins, with the learned potential OrbMol-v2, 3 runs (2 to 4 atoms): 10 to 14 s each on 4 vCPUs (AMD EPYC, Intel Xeon).", "PBE0-D3(BJ) relaxations and vibrations, in the DFT code, 3 runs (2 to 4 atoms): 4 to 37 s each on 4 vCPUs (AMD EPYC).", "single points in four functionals, with PBE0's charges and bond orders, in the DFT code, 4 runs (2 to 4 atoms): 9 to 18 s each on 4 vCPUs (AMD EPYC).", "CCSD(T) in a triple-zeta basis, and MP2 in a quadruple-zeta one, in the DFT code, 4 runs (2 to 4 atoms): 3 to 8 s each on 4 vCPUs (AMD EPYC).", "search for the saddle point, with the learned potential OrbMol-v2 (4 atoms): 38 s on 4 vCPUs (AMD EPYC).", "PBE0-D3(BJ) saddle search and vibrations, in the DFT code (4 atoms): 32 s on 4 vCPUs (AMD EPYC)."]}